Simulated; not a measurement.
{"formula": "CdAlBiTe", "space_group": "R3m", "property": "surface energy and band edges", "of": {"face": "(1 0 -1 1)", "terminations": ["half a plane of Te, with Al at 0.46 Å beneath it as cut", "half a plane of Te, with Cd at 1.48 Å beneath it as cut"]}, "method": {"name": "r²SCAN+rVV10 on a slab", "program": "dft"}, "notes": ["The cut leaves half of one plane on each side, and a face that ends in a whole plane can have very different values.", "The cut breaks 4.4 Cd–Te (2.83 Å), 2.9 Al–Bi (2.75 Å) and 1.5 Al–Te (2.65 Å) bonds per nm², for the two new faces together.", "The slab's two sides differ, so its energy and stress are their means, and any pair of numbers is in the order of the terminations.", "The slab is bare and stoichiometric. A learned potential (PET-OMat) chose its cut.", "The values leave out spin–orbit coupling.", "The remaining notes are on the crystal's structure and ground state.", "Without spin–orbit coupling, the gap in r²SCAN+rVV10 of a compound of Pb, Bi or Po can be far wider than the real one, as it is in PbTe and Bi₂Te₃.", "With spin–orbit coupling a gap in r²SCAN+rVV10 is usually too narrow, so it needn't be nearer the real one than the gap without."], "caution": "Some of these results are doubtful; see the notes after them.", "structure": {"cell": {"a": 4.523, "c": 22.387}, "sites": [["Cd", "3a", 0, 0, 0], ["Al", "3a", 0, 0, 0.4989], ["Bi", "3a", 0, 0, 0.1271], ["Te", "3a", 0, 0, 0.6175]], "relaxed_in": "r²SCAN+rVV10", "starting_structure": "a calculated one, made by putting other elements into a structure from the Materials Project or the Crystallography Open Database and relaxing it with the learned potential PET-OMat", "slab": {"atoms": 48, "thickness_A": 23.1, "surface_cell": {"a": 7.91, "b": 9.05, "gamma": 73.4}}}, "values": {"mean_surface_energy_J_per_m2": null, "ionisation_energy_eV": null, "electron_affinity_eV": null}, "ground_state": {"method": "r²SCAN+rVV10", "program": "dft", "energy_above_hull_meV_per_atom": 12, "magnetic_order": "none"}, "notes_on_the_results": {"notes": ["As cut, the slab seems to have an electric field inside, from a polar cut or from charge that passes between its sides, and it wasn't relaxed. Another termination of this face needn't have one. Such a field tilts a slab's levels, and makes its energy depend on its thickness. So its figures are unreliable, and none is given as a value."], "on_the_method": {"known_error": "None applies, since it gives no value."}}, "run_times": {"this_property": ["The learned potential PET-OMat, first guess at the structure, which DFT may not use (4 atoms): 10 s on 4 vCPUs (AMD EPYC).", "The learned potential PET-OMat, screening and relaxations of candidate slabs, 4 runs (at most 128 atoms): from 46 s (1 face) to 2.6 min (12 faces) on 16 vCPUs (AMD EPYC), summing to 5.2 min.", "r²SCAN+rVV10 relaxation in a fixed cell, 5 runs (cell with vacuum): from 26 s (16 atoms, 15 k-points, 5 steps) to 67 s (40 atoms, 9 k-points, 5 steps) on 16 vCPUs (AMD EPYC), summing to 4.2 min.", "r²SCAN+rVV10 single point, 16 runs: from 15 s (16 atoms, 15 k-points, cell with vacuum) to 3.2 min (48 atoms, 42 k-points, cell with vacuum) on 16 vCPUs, summing to 20 min.", "r²SCAN+rVV10 single point, 7 runs: from 15 s (4 atoms, 252 k-points) to 86 s (4 atoms, 1,584 k-points) on 4 vCPUs (AMD EPYC), summing to 4.3 min.", "r²SCAN+rVV10 single point with band energies, 2 runs (cell with vacuum): 78 s (40 atoms, 16 k-points, bands at 20 k-points) and 2.5 min (24 atoms, 84 k-points, bands at 29 k-points) on 16 vCPUs (AMD EPYC).", "r²SCAN+rVV10 single point with band energies, 2 runs (4 atoms, bands at 1 k-point): 8 s (108 k-points) and 9 s (196 k-points) on 4 vCPUs (AMD EPYC).", "HSE06 single point (4 atoms, 108 k-points): 13 s on 16 vCPUs (AMD EPYC).", "HSE06 single point, 2 runs (cell with vacuum): 10 min (16 atoms, 15 k-points) and 17 min (28 atoms, 9 k-points) on 16 vCPUs (AMD EPYC).", "Together these used 16 vCPU-hours.", "These runs were for 6 cuts of its faces together."]}}